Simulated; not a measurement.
{"fragment": "star-C4", "formula": "C4", "abbreviations": {"star-C4": "three bare carbon atoms around a fourth, C4"}, "face": "C54-TiSi₂(111)", "about": "Part of a survey of atoms and small clusters of C, B, Si and P, some with N or O, which a precursor or co-reactant might leave in the thermal atomic layer deposition of TiSi2 on itself. The slab was cut from the crystal at rev-vdW-DF2's lattice (a = 4.805, b = 8.267, c = 8.541 Å), and is 6.9 Å thick, with its lowest 42% of atoms held and Si outermost. In rev-vdW-DF2 it had the lowest surface energy of 26 endings of 9 low-index faces that aren't polar, each in its smallest cell, at chemical potentials midway between those of the film's equilibria with its two neighbouring solids. In rev-vdW-DF2's tests of this slab with Cl, CO and an adatom, a finer k-mesh than the energies' moved an energy of adsorption by up to 0.01 eV (1.1%), a wider cell (where the site was the same) by 0.006 eV (0.5%), and more held layers by 0.04 eV (3.5%), where the percentages are of those energies' mean size. The film is taken to be this form of the crystal, though it may grow in another, or be amorphous.", "method": "Plane-wave PAW DFT. rev-vdW-DF2 made the structures and vibrations, from starts that learned potentials proposed, and r²SCAN+rVV10, optB88-vdW and RPBE are single points on those structures. optB88-vdW is close kin to rev-vdW-DF2, so their agreement shows little, and RPBE has no dispersion, so it binds large fragments too weakly. A star marks what is adsorbed. Each fragment is alone in its cell on a clean face, where a film that grows is crowded and rough. Energies are electronic, with no zero-point energy unless they say so. The slab is Ti24Si48, with its lowest 30 atoms held, in a cell of 1.36 nm² by 20 Å, with a dipole correction. Its k-mesh is 2×2 shifted for structures and 3×3 for energies, which are extrapolated from a Gaussian smearing of 0.2 eV. Each energy had a search for lower electronic states. rev-vdW-DF2's also tested for a magnet, and the other methods have spin only where it found one. Free molecules and solids were relaxed in rev-vdW-DF2 too, in cells and meshes of their own, and each method has one cutoff for them and the slab. Atoms count as bonded within 1.22 times the sum of their covalent radii plus 0.1 Å, and hollows of different stacking aren't told apart. Wavenumbers are with the slab held still, so by the reduced mass the stretch of a bond to one of its atoms is too low, by up to about half where that atom is much the lighter.", "search": "The learned potential PET-MAD relaxed 112 starts, which were made by docking it at random sites. It then tried 64 changes to the lowest. Another learned potential relaxed 144 more starts. DFT relaxed 3 of the proposed structures.", "known_errors": ["Against 9 binding energies of H, O and small molecules on Ru, Rh and Ir, derived from measurements, the mean absolute error was 0.33 eV (29% of the mean size) in rev-vdW-DF2, 0.49 (43%) in r²SCAN+rVV10, 0.33 (29%) in optB88-vdW and 0.29 (25%) in RPBE. In rev-vdW-DF2, all of them were too strong. RPBE's error is mostly that of NH₃ and two alkanes, which it binds too weakly or not at all. In rev-vdW-DF2, 7 differences between them of over 0.2 eV (0.61 on average) were 25% off, and 100% had the right sign. So rev-vdW-DF2 missed our pass mark (0.2 eV and 25%, with differences under 50% off and 85% right in sign). Trends between faces are barely tested. No measured case had a halogen, a precursor or a large ligand, or was on Mo or a compound.", "No measured case had B, Si, P, a bare cluster or a C–C scission, and the error in an energy of formation grows with each atom.", "A random 75 early fragments were searched again, about three times as hard and from another seed. In rev-vdW-DF2 that found a state over 0.1 eV lower (3% of a mean formation energy) in 6 of them, by at most 0.8 eV. The larger ones among them had had about 50 to 65 starts on PET-MAD, where later ones have 112."], "first_starts_that_became_something_else_on_PET-MAD": {"CCCC*": 27, "cyclo[C(C)CC]*": 9}, "formation_energy_eV": {"reaction": "4 CH4(g) → star-C4* + 8 H2(g)", "rev-vdW-DF2": 6.53, "r²SCAN+rVV10": 7.37, "optB88-vdW": 6.65, "RPBE": 8.01, "range": "1.48 eV, 21% of their mean size (0.84 eV without RPBE)", "signs": "agree"}, "formation_energy_per_atom_eV": {"rev-vdW-DF2": 1.63, "r²SCAN+rVV10": 1.84, "optB88-vdW": 1.66, "RPBE": 2.0}, "in_rev-vdW-DF2": {"bonded": "C to 2 Si and 2 Ti (×2); C to 1 Ti; C to 1 Si and 2 Ti", "bonds_to_the_slab_Å": {"C1–Si(s)": [1.97, 2.04], "C1–Ti(s)": [2.09, 2.31], "C2–Ti(s)": [2.19], "C3–Si(s)": [1.88, 2.09], "C3–Ti(s)": [2.18, 2.37], "C4–Si(s)": [1.85], "C4–Ti(s)": [2.03, 2.52]}, "own_bonds_Å": {"C1–C2": 1.46, "C2–C3": 1.46, "C2–C4": 1.42}, "bader_charge_e": -4.29, "bader_charges_e": {"C1": -1.45, "C2": -0.07, "C3": -1.53, "C4": -1.24}, "work_function_eV": {"clean": 4.68, "with_it": 4.62}, "d_band_centre_of_the_bonded_atoms_when_clean_eV": 1.11, "largest_move_of_a_slab_atom_Å": 0.39, "wavenumbers_cm-1": "296 387 391 434 471 479 656 673 694 1022 1150 1275", "poses_and_their_eV_above_it_on_the_structures_mesh": [["C to 2 Si and 2 Ti (×2); C to 1 Ti; C to 1 Si and 2 Ti", 0.0], ["C to 1 Si and 2 Ti; C to 1 Ti; C to 2 Si and 2 Ti (×2)", 0.0], ["C to 2 Si and 2 Ti; C to 1 Si and 1 Ti; C to 2 Si and 1 Ti (×2)", 1.07]], "structure_Å": "C1 0.00 0.00 0.18; C2 -0.04 -1.43 0.45; C3 -1.37 -1.98 0.19; C4 1.15 -2.17 0.21; Ti(s) -0.17 -1.29 -1.74; Ti(s) -0.33 1.72 -0.96; Si(s) 1.75 0.34 -0.66; Si(s) -2.04 -0.01 0.08; Ti(s) -3.20 -2.03 -0.98; Si(s) -1.35 -3.73 -0.51; Ti(s) 2.78 -2.01 -0.98; Si(s) 1.28 -4.02 0.05"}, "run_times": ["a search for a fragment's poses with the learned potential PET-MAD (76 atoms): 707 s on 16 vCPUs (Intel Xeon).", "relaxations with a learned potential, and not DFT (76 atoms): 20 s on one shared H100.", "rev-vdW-DF2 relaxation of a slab, 4 runs (72 to 76 atoms): 25 to 155 s each on 16 vCPUs (AMD EPYC, Intel Xeon).", "rev-vdW-DF2 single point on a slab, with a search for lower electronic states, 3 runs (72 to 76 atoms): 29 to 251 s each on 16 vCPUs (AMD EPYC).", "r²SCAN+rVV10 single point on a slab, with a search for lower electronic states, 2 runs (72 to 76 atoms): 90 to 137 s each on 16 vCPUs (AMD EPYC).", "optB88-vdW single point on a slab, with a search for lower electronic states, 2 runs (72 to 76 atoms): 30 to 75 s each on 16 vCPUs (AMD EPYC, Intel Xeon).", "RPBE single point on a slab, with a search for lower electronic states, 2 runs (72 to 76 atoms): 24 to 27 s each on 16 vCPUs (AMD EPYC).", "rev-vdW-DF2 force constants of an adsorbate by finite differences in the DFT code (76 atoms): 248 s on 16 vCPUs (AMD EPYC)."]}